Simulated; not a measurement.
{"formula": "MgHf2Ga2", "space_group": "P4/mbm", "property": "Bader charges", "method": {"name": "r²SCAN, with Bader's analysis of the density", "program": "our DFT code", "known_error": "In our tests on over 100 crystals, our DFT code's and VASP's mean charges of an element differed by 0.01 e in the median, and by about 0.3 e at most, in perchlorates, where our DFT code's match a calculation with all the electrons."}, "notes": ["A Bader charge is not an oxidation state: in a salt it's usually smaller, and in an alloy it also counts how the atoms share the space.", "Our own script averages the atoms' charges, and gives any maximum of the density on a bond between two like atoms of a non-metal or metalloid to those atoms.", "Electrons between the atoms, as in an electride, count as an atom's unless the density has a maximum there.", "The values leave out spin–orbit coupling."], "structure": {"cell": {"a": 6.973, "c": 3.838}, "sites": [["Mg", "2a", 0, 0, 0], ["Hf", "4h", 0.1766, 0.6766, 0.5], ["Ga", "4g", 0.3754, 0.8754, 0]], "relaxed_in": "r²SCAN", "starting_structure": "a calculated one from the Alexandria database"}, "values": {"mean_charges_e": {"Mg": 1.52, "Hf": 1.12, "Ga": -1.88}, "mean_basin_volumes_Å3": {"Mg": 6.2, "Hf": 18.4, "Ga": 25.1}}, "ground_state": {"method": "r²SCAN", "program": "our DFT code", "energy_above_hull_meV_per_atom": 38, "magnetic_order": "none"}, "run_times": {"this_property": ["Our DFT code, r²SCAN single point with Bader charges (10 atoms, 450 k-points): 27 s on 4 vCPUs (AMD EPYC)."]}}